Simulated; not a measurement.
{"formula": "YAgSe2", "space_group": "Cm", "property": "Bader charges", "method": {"name": "r²SCAN, with Bader's analysis of the density", "program": "our DFT code", "known_error": "In our tests on over 100 crystals, our DFT code's and VASP's mean charges of an element differed by 0.01 e in the median, and by about 0.3 e at most, in perchlorates, where our DFT code's match a calculation with all the electrons."}, "notes": ["Sites are numbered by element in the order of the structure's list, and are given only where an element's atoms differ by 0.05 e or more.", "A Bader charge is not an oxidation state: in a salt it's usually smaller, and in an alloy it also counts how the atoms share the space.", "Our own script averages the atoms' charges, and gives any maximum of the density on a bond between two like atoms of a non-metal or metalloid to those atoms.", "The remaining notes are on the crystal's structure and ground state.", "r²SCAN puts Cu's and Ag's filled d levels too high, so such a compound's gap is typically 0.6 to 1.1 eV too narrow, and can close."], "caution": "The crystal's structure or ground state is in some doubt; see the notes after the results.", "structure": {"cell": {"a": 13.427, "b": 5.606, "c": 5.725, "beta": 114.36}, "sites": [["Ag", "2a", 0, 0, 0], ["Ag", "2a", 0.2253, 0, 0.8988], ["Y", "2a", 0.4512, 0, 0.5572], ["Y", "2a", 0.6977, 0, 0.2916], ["Se", "2a", 0.2153, 0, 0.3665], ["Se", "2a", 0.4627, 0, 0.0632], ["Se", "2a", 0.6837, 0, 0.7867], ["Se", "2a", 0.9305, 0, 0.4892]], "relaxed_in": "r²SCAN", "starting_structure": "a calculated one from the Materials Project"}, "values": {"mean_charges_e": {"Ag": 0.35, "Y": 1.98, "Se": -1.16}, "charges_of_unlike_sites_e": {"Se1": -1.13, "Se2": -1.16, "Se3": -1.19, "Se4": -1.17}, "mean_basin_volumes_Å3": {"Ag": 21.1, "Y": 15.0, "Se": 31.0}}, "ground_state": {"method": "r²SCAN", "program": "our DFT code", "energy_above_hull_meV_per_atom": 35, "magnetic_order": "none"}, "notes_on_the_results": {"notes": ["The remaining notes are on the crystal's structure and ground state.", "The crystal's relaxation moved far from the starting structure.", "The crystal's relaxation began in space group P1 with 8 atoms in the primitive cell, and ended within 0.03 Å of the higher symmetry of space group Cm.", "The crystal lies 35 meV per atom above another structure of this formula, one built by analogy with a form of YAgTe₂, in space group P-42_1m.", "Another structure of this formula, one from the Materials Project in space group P2_12_12_1, lies 25 meV per atom below the crystal."]}, "run_times": {"this_property": ["Our DFT code, r²SCAN single point with Bader charges (8 atoms, 225 k-points): 27 s on 16 vCPUs (Intel Xeon)."]}}